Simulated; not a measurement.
{"formula": "ScTi2Pd2In3", "space_group": "Amm2", "property": "plasma frequency and Fermi velocity", "method": {"name": "r²SCAN", "program": "The DFT code and BoltzTraP2 26.3.1", "known_error": "In our tests on 28 metals, its plasma frequencies missed the measured ones by 13% in the median and were mostly too high, most of all in the magnets Fe and FeSn, at 1.7 and 2.6 times the measured."}, "notes": ["BoltzTraP2 interpolated the bands from 1040 irreducible k-points. The sums over the Fermi surface are at 300 K, without spin–orbit coupling. The plasma frequency is Drude's, unscreened. All electrons are taken to have one mean free path λ, which isn't calculated. Correlations that make electrons heavier are left out.", "These are the figures of the magnetic order that is given, and can change much with that order.", "The remaining notes are on the crystal's structure and ground state.", "r²SCAN can give a metal moments that are too large, or that the real one lacks, and can choose the wrong order."], "structure": {"cell": {"a": 3.151, "b": 12.81, "c": 7.453}, "sites": [["Sc", "2a", 0, 0, 0], ["Ti", "4d", 0, 0.2037, 0.3789], ["Pd", "4e", 0.5, 0.1679, 0.0843], ["In", "2b", 0.5, 0, 0.3536], ["In", "4e", 0.5, 0.1218, 0.7022]], "relaxed_in": "r²SCAN", "starting_structure": "a calculated one from the Open Quantum Materials Database"}, "values": {"plasma_frequency_eV": 3.26, "rms_fermi_velocity_1e5_m_per_s": 3.44, "resistivity_times_mean_free_path_1e-16_ohm_m2": 17.6, "lowest_plasma_frequency_eV": 2.32, "highest_plasma_frequency_eV": 4.37, "resistivity_times_mean_free_path_along_best_axis_1e-16_ohm_m2": 11.3, "resistivity_times_mean_free_path_along_worst_axis_1e-16_ohm_m2": 29.1}, "ground_state": {"method": "r²SCAN", "program": "dft", "energy_above_hull_meV_per_atom": 33, "magnetic_order": "antiferromagnetic"}, "notes_on_the_results": {"notes": ["The plasma frequency is 4.37 eV along a, 2.71 along c and 2.32 along b, with a root mean square of 3.26. On their own k-mesh, these sums have 0.65 states per eV and atom at the Fermi level.", "The resistivity times λ is 11.3 × 10⁻¹⁶ Ω m² along a, 20.9 along c and 29.1 along b, with a harmonic mean of 17.6."]}, "run_times": {"this_property": ["r²SCAN single point with band energies, 6 runs (8 atoms, 576 k-points, spin-polarised): from 41 s (bands at 150 k-points) to 66 s (bands at 520 k-points) on 16 vCPUs, summing to 5.6 min.", "BoltzTraP2, band interpolation and Boltzmann transport, 3 runs (8 atoms, 10 bands): from 5 s (150 irreducible k-points) to 8 s (1,040 irreducible k-points) on 4 vCPUs (Intel Xeon), summing to 18 s.", "Together these used 91 vCPU-minutes."]}}